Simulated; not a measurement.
{"formula": "Zr7P4", "space_group": "C2/m", "property": "orbital make-up of the electronic states", "method": {"name": "r²SCAN, with Löwdin's projections of the states", "program": "our DFT code", "known_error": "In our tests on 61 crystals, our DFT code and VASP agreed within 0.05 eV on a centre and 1 point on a share nine times in ten, but another choice of orbitals often changes a share by 10 to 60% of itself, and typically moves a centre by 0.1 eV, or by 0.3 for an early metal's d and 0.7 for a metal's p."}, "notes": ["Our DFT code projects the states on free atoms' orbitals, made orthogonal by Löwdin's method, and our own script averages over energy, so counts and shares are approximate.", "A shell's centre is the mean energy of the middle 80% of its filled states, over all its element's atoms, and its marks are the means around their 10% and 90% points. Its count includes its share of the bonds, so a formally empty shell has one too.", "Energies are from the Fermi level, and states are counted down to −17 eV. A shell may have gaps between its marks, so its centre is a mean and needn't be a level. Weight in a distant band can pull a mark far out, and the centre too.", "Densities of states are of both spins, and are converged to about 5%, except beside narrow peaks and in dips. Those at the Fermi level are averaged over about 0.1 eV, so beside a steep edge they take in its tail.", "The rest of the states lies in shells that aren't named, such as most elements' outer s, or in no orbital, as between the atoms. Most metals' empty p shells aren't projected on, so their neighbours' counts and shares take in part of that weight."], "structure": {"cell": {"a": 15.841, "b": 3.627, "c": 14.821, "beta": 104.94}, "sites": [["Zr", "2a", 0, 0, 0], ["Zr", "2d", 0, 0.5, 0.5], ["Zr", "4i", 0.0042, 0, 0.6669], ["Zr", "4i", 0.1767, 0, 0.5421], ["Zr", "4i", 0.1951, 0, 0.3102], ["Zr", "4i", 0.2046, 0, 0.7964], ["Zr", "4i", 0.3402, 0, 0.03], ["Zr", "4i", 0.4315, 0, 0.8334], ["P", "4i", 0.0628, 0, 0.8526], ["P", "4i", 0.1777, 0, 0.1112], ["P", "4i", 0.3693, 0, 0.3406], ["P", "4i", 0.3741, 0, 0.6008]], "relaxed_in": "r²SCAN", "starting_structure": "a calculated one from the Materials Project"}, "values": {"filled_shells": {"Zr 4d": {"electrons_per_atom": 3.2, "centre_eV": -2.04, "lower_mark_eV": -6.2, "upper_mark_eV": -0.4}, "P 3p": {"electrons_per_atom": 3.7, "centre_eV": -3.9, "lower_mark_eV": -5.3, "upper_mark_eV": -2.4}}, "states_at_the_fermi_level_per_eV_per_atom": 0.53, "mean_states_per_eV_per_atom_in_ranges_from_the_fermi_level": {"−1.5 to 0 eV": 0.87, "−0.3 to 0 eV": 0.58, "0 to 0.3 eV": 0.62, "0 to 1.5 eV": 0.48}, "shares_at_the_fermi_level_percent": {"Zr 4d": 88, "P 3p": 5, "the rest": 7}, "states_at_the_fermi_level_per_eV_per_atom_of_its_element": {"Zr 4d": 0.73, "P 3p": 0.07}}, "ground_state": {"method": "r²SCAN", "program": "our DFT code", "energy_above_hull_meV_per_atom": 0, "magnetic_order": "none"}, "notes_on_the_results": {"notes": ["Within 1.5 eV of the Fermi level the density of states, per eV and atom and averaged over about 0.1 eV, is highest (1.07) at −0.65 eV. It stays above half of that from −1.58 to −0.12 eV. Within 1.5 eV of the Fermi level it is lowest (0.32) at +0.70 eV."]}, "run_times": {"this_property": ["Our DFT code, r²SCAN single point with density of states (22 atoms, 300 k-points, 1,805-point k-mesh for the density of states): 4.0 min on 16 vCPUs (Intel Xeon)."]}}